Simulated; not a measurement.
{"formula": "SrGeTeO6", "space_group": "P312", "property": "Seebeck coefficient against doping and temperature", "of": {"carriers": "electrons"}, "method": {"name": "Boltzmann equation at a constant relaxation time, on r²SCAN's bands with spin–orbit coupling", "program": "The DFT code and BoltzTraP2 26.3.1"}, "notes": ["BoltzTraP2 interpolated the bands from 76 k-points that symmetry leaves distinct, and misses further points near the edges by about 2 meV.", "Each mass is that of one parabolic band with as many electrons and the same conductivity or Seebeck coefficient.", "The values without an axis are for grains of all orientations side by side.", "While one sign of carrier conducts, the coefficient depends on how the relaxation time changes with energy, and not on its length. The second set of values has scattering in proportion to the density of states, which in doped crystals missed measurements by more, nearly always falling short, and sometimes had the wrong sign.", "The highest power factor is sought among the dopings of 10¹⁷ to 10²¹ per cm³ that give the coefficient the carriers' own sign, and leave the Fermi level within 0.5 eV of the gap.", "Doping only moves the Fermi level in the static crystal's bands, which is crude at 10²¹ per cm³. Phonon drag and polarons are left out, and whether the crystal can be so doped or so heated isn't calculated.", "The remaining notes are on the crystal's structure and ground state.", "The gap in r²SCAN is typically 20 to 30% too narrow, by our tests."], "caution": "Some of these results are doubtful; see the notes after them.", "structure": {"cell": {"a": 5.079, "c": 5.442}, "sites": [["Sr", "1a", 0, 0, 0], ["Ge", "1d", "1/3", "2/3", 0.5], ["Te", "1f", "2/3", "1/3", 0.5], ["O", "6l", 0.004, 0.3823, 0.6977]], "relaxed_in": "r²SCAN", "starting_structure": "a measured one from the Crystallography Open Database"}, "values": {"net_doping_per_cm3": [1e+18, 1e+19, 1e+20, 1e+21], "seebeck_coefficient_microvolt_per_K": {"300 K": [-400, -210, -68, null], "600 K": [-492, -296, -124, null], "900 K": [-547, -350, -167, null]}, "seebeck_coefficient_with_scattering_by_density_of_states_microvolt_per_K": {"300 K": [-349, -165, -40, null], "600 K": [-439, -245, -81, null], "900 K": [-490, -294, -115, null]}, "seebeck_coefficient_by_axis_microvolt_per_K": {"a": {"300 K": [-400, -210, -68, null], "600 K": [-492, -297, -125, null], "900 K": [-548, -351, -168, null]}, "c": {"300 K": [-399, -209, -67, null], "600 K": [-490, -294, -122, null], "900 K": [-543, -346, -162, null]}}, "conductivity_over_relaxation_time_1e18_per_ohm_m_s": {"300 K": [0.057, 0.57, 5.2, null], "600 K": [0.054, 0.54, 5.0, null], "900 K": [0.051, 0.51, 4.8, null]}, "conductivity_over_relaxation_time_by_axis_1e18_per_ohm_m_s": {"a": {"300 K": [0.064, 0.64, 5.9, null], "600 K": [0.061, 0.61, 5.7, null], "900 K": [0.058, 0.57, 5.5, null]}, "c": {"300 K": [0.043, 0.42, 3.9, null], "600 K": [0.04, 0.4, 3.7, null], "900 K": [0.037, 0.37, 3.5, null]}}, "fermi_level_above_the_conduction_band_bottom_eV": {"300 K": [-0.05, 0.01, 0.15, null], "600 K": [-0.17, -0.04, 0.13, null], "900 K": [-0.3, -0.12, 0.1, null]}, "conductivity_mass_in_electron_masses": {"300 K": [0.49, 0.5, 0.54, null], "600 K": [0.52, 0.52, 0.56, null], "900 K": [0.55, 0.56, 0.59, null]}, "seebeck_mass_in_electron_masses": {"300 K": [0.48, 0.49, 0.5, null], "600 K": [0.49, 0.5, 0.51, null], "900 K": [0.5, 0.5, 0.51, null]}, "highest_power_factor_over_relaxation_time_1e10_W_per_m_K2_s": {"300 K": 2.9, "600 K": 7.8, "900 K": 14}, "doping_at_that_power_factor_per_cm3": {"300 K": 3e+19, "600 K": 8e+19, "900 K": 1e+20}, "seebeck_coefficient_at_that_power_factor_microvolt_per_K": {"300 K": -130, "600 K": -136, "900 K": -141}, "gap_of_these_bands_eV": 4.0}, "ground_state": {"method": "r²SCAN", "program": "dft", "energy_above_hull_meV_per_atom": 0, "magnetic_order": "none"}, "notes_on_the_results": {"notes": ["The bands have a gap of 4.00 eV, against a gap of 4.00 eV without spin–orbit coupling.", "Within 0.3 eV of their bottom, the conduction bands have minima at Γ (one valley).", "A null Seebeck coefficient at one doping is where the Fermi level would lie over 0.5 eV beyond the gap, which wasn't calculated."], "on_the_method": {"known_error": "In our only tests with gaps over 1 eV in r²SCAN, on three oxides and TiCoSb, whose gaps reach 2.2 eV, it fell short of all 14 measured coefficients, typically by a third."}}, "run_times": {"this_property": ["r²SCAN+SOC single point with band energies, 2 runs (9 atoms, 81 k-points, bands at 55 k-points): 14 to 15 s each on 16 vCPUs (AMD EPYC).", "r²SCAN+SOC single point with band energies (9 atoms, 81 k-points, bands at 6 k-points): 17 s on 4 vCPUs (AMD EPYC).", "BoltzTraP2, band interpolation and Boltzmann transport (9 atoms, 20 bands, 76 irreducible k-points): 15 s on 4 vCPUs (Intel Xeon).", "BoltzTraP2, band interpolation and search for valleys (9 atoms, 20 bands, 76 irreducible k-points): 4 s on 4 vCPUs (Intel Xeon).", "Together these used 10 vCPU-minutes."]}}